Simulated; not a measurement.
{"material": "amorphous MgZrO₃ on 4H-SiC", "family": "amorphous insulators on GaN and silicon carbide", "design": {"channel": "4H-SiC", "host": "Mg", "guest": "Zr", "share": 0.5, "nitrogen": 0}, "what": "one periodic stack of amorphous MgZrO₃ and 4H-SiC(0001), with two interfaces", "formula": "Mg21Zr21C120H24O75Si120", "method": "Quenched from the melt with the learned potential PET-MAD, and partly relaxed in r²SCAN with the channel's inner planes held. The barriers use this stack's line-up, HSE06 edges for the channel, and dielectric-dependent PBE0 edges for the vibrating glass. The channel is two mirrored halves, whose backs are capped with hydrogen and face each other across a gap.", "check_against_measurements": {"summary": "Barriers for holes were compared with 18 photoemission values from three groups, mostly of simple oxides on GaN. A change of insulator within one group's values was 0.63 eV off, against 1.03 eV for predicting no change, but among the metal oxides alone it was hardly better than predicting no change. Barriers for electrons failed the same check (1.6 eV off, no better than no change), and oxynitrides, the interface's own dipole and the other properties are unchecked.", "properties": {"barrier for holes": {"bar": "missed, with an error in a change of 0.63 eV, where 0.5 was allowed and predicting no change gives 1.03", "least_change_taken_as_resolved": "0.65 eV"}}, "failed": {"barrier for electrons": "an error in a change of 1.63 eV, against a bar of 0.50 and 1.60 for predicting no change"}}, "caveats": ["The hybrid's gaps of these glasses can miss those of real films by about 2 eV either way. Silica's is 9.9 eV against a measured 8.9 (Afanas'ev and Stesmans, 2000), and MgO's barriers on GaN are 2.3 eV for holes and 0.1 for electrons, against a measured 1.2 and 2.8 (Supardan and colleagues, 2019)."], "caution": "Some of these results are doubtful; see the notes after them.", "quench_ps": 13.8, "barriers_ev": {"electrons": 0.778, "holes": 2.049}, "r2scan_gap_at_one_k_point_ev": 1.263, "largest_force_left_ev_angstrom": 0.211, "structure_from_learned_potential": {"lattice_angstrom": [[9.228, 5.328, 0.0], [-9.228, 5.328, 0.0], [0.0, 0.0, 45.707]], "sites_fractional": [["Si", 0.0022, 0.5054, 0.5997], ["Si", 0.1659, 0.8394, 0.6003], ["Si", 0.0011, 0.0065, 0.6015], ["Si", 0.1694, 0.3382, 0.5988], ["Si", 0.3371, 0.6717, 0.5985], ["Si", 0.3371, 0.1725, 0.5994], ["Si", 0.501, 0.5048, 0.5995], ["Si", 0.6689, 0.8395, 0.6001], ["Si", 0.4971, 0.0034, 0.6002], ["Si", 0.6681, 0.3379, 0.6001], ["Si", 0.8315, 0.6693, 0.5986], ["Si", 0.8365, 0.1735, 0.6016], ["C", 0.1682, 0.6725, 0.5866], ["C", 0.3324, 0.0032, 0.586], ["C", 0.1682, 0.1698, 0.5864], ["C", 0.3349, 0.5045, 0.5851], ["C", 0.5025, 0.8394, 0.586], ["C", 0.5026, 0.3381, 0.5858], ["C", 0.6669, 0.6721, 0.5857], ["C", 0.8355, 0.0064, 0.587], ["C", 0.667, 0.1691, 0.5871], ["C", 0.8352, 0.5035, 0.5859], ["C", 0.9998, 0.8383, 0.5866], ["C", 0.001, 0.338, 0.5861], ["Si", 0.1666, 0.6676, 0.5447], ["Si", 0.3331, 0.0003, 0.5446], ["Si", 0.1666, 0.1668, 0.5448], ["Si", 0.3336, 0.5006, 0.5442], ["Si", 0.5007, 0.8345, 0.5446], ["Si", 0.5005, 0.3341, 0.5446], ["Si", 0.6665, 0.6677, 0.5445], ["Si", 0.8338, 0.0013, 0.5452], ["Si", 0.6667, 0.1668, 0.5452], ["Si", 0.8335, 0.5002, 0.5445], ["Si", 0.0001, 0.8346, 0.5448], ["Si", 0.9997, 0.3339, 0.5447], ["C", 0.1667, 0.5, 0.5308], ["C", 0.3333, 0.8333, 0.5308], ["C", 0.1667, 1.0, 0.5308], ["C", 0.3333, 0.3333, 0.5308], ["C", 0.5, 0.6667, 0.5308], ["C", 0.5, 0.1667, 0.5308], ["C", 0.6667, 0.5, 0.5308], ["C", 0.8333, 0.8333, 0.5308], ["C", 0.6667, 1.0, 0.5308], ["C", 0.8333, 0.3333, 0.5308], ["C", 0.0, 0.6667, 0.5308], ["C", 0.0, 0.1667, 0.5308], ["Si", 0.1667, 0.5, 0.4894], ["Si", 0.3333, 0.8333, 0.4894], ["Si", 0.1667, 1.0, 0.4894], ["Si", 0.3333, 0.3333, 0.4894], ["Si", 0.5, 0.6667, 0.4894], ["Si", 0.5, 0.1667, 0.4894], ["Si", 0.6667, 0.5, 0.4894], ["Si", 0.8333, 0.8333, 0.4894], ["Si", 0.6667, 1.0, 0.4894], ["Si", 0.8333, 0.3333, 0.4894], ["Si", 0.0, 0.6667, 0.4894], ["Si", 0.0, 0.1667, 0.4894], ["C", 0.1667, 0.6667, 0.4756], ["C", 0.3333, 0.0, 0.4756], ["C", 0.1667, 0.1667, 0.4756], ["C", 0.3333, 0.5, 0.4756], ["C", 0.5, 0.8333, 0.4756], ["C", 0.5, 0.3333, 0.4756], ["C", 0.6667, 0.6667, 0.4756], ["C", 0.8333, 0.0, 0.4756], ["C", 0.6667, 0.1667, 0.4756], ["C", 0.8333, 0.5, 0.4756], ["C", 0.0, 0.8333, 0.4756], ["C", 0.0, 0.3333, 0.4756], ["Si", 0.1667, 0.6667, 0.4343], ["Si", 0.3333, 0.0, 0.4343], ["Si", 0.1667, 0.1667, 0.4343], ["Si", 0.3333, 0.5, 0.4343], ["Si", 0.5, 0.8333, 0.4343], ["Si", 0.5, 0.3333, 0.4343], ["Si", 0.6667, 0.6667, 0.4343], ["Si", 0.8333, 0.0, 0.4343], ["Si", 0.6667, 0.1667, 0.4343], ["Si", 0.8333, 0.5, 0.4343], ["Si", 0.0, 0.8333, 0.4343], ["Si", 0.0, 0.3333, 0.4343], ["C", 1.0, 0.5, 0.4206], ["C", 0.1667, 0.8333, 0.4206], ["C", 0.0, 0.0, 0.4206], ["C", 0.1667, 0.3333, 0.4206], ["C", 0.3333, 0.6667, 0.4206], ["C", 0.3333, 0.1667, 0.4206], ["C", 0.5, 0.5, 0.4206], ["C", 0.6667, 0.8333, 0.4206], ["C", 0.5, 1.0, 0.4206], ["C", 0.6667, 0.3333, 0.4206], ["C", 0.8333, 0.6667, 0.4206], ["C", 0.8333, 0.1667, 0.4206], ["Si", 1.0, 0.5, 0.3792], ["Si", 0.1667, 0.8333, 0.3792], ["Si", 0.0, 0.0, 0.3792], ["Si", 0.1667, 0.3333, 0.3792], ["Si", 0.3333, 0.6667, 0.3792], ["Si", 0.3333, 0.1667, 0.3792], ["Si", 0.5, 0.5, 0.3792], ["Si", 0.6667, 0.8333, 0.3792], ["Si", 0.5, 1.0, 0.3792], ["Si", 0.6667, 0.3333, 0.3792], ["Si", 0.8333, 0.6667, 0.3792], ["Si", 0.8333, 0.1667, 0.3792], ["C", 0.1667, 0.6667, 0.3654], ["C", 0.3333, 0.0, 0.3654], ["C", 0.1667, 0.1667, 0.3654], ["C", 0.3333, 0.5, 0.3654], ["C", 0.5, 0.8333, 0.3654], ["C", 0.5, 0.3333, 0.3654], ["C", 0.6667, 0.6667, 0.3654], ["C", 0.8333, 0.0, 0.3654], ["C", 0.6667, 0.1667, 0.3654], ["C", 0.8333, 0.5, 0.3654], ["C", 0.0, 0.8333, 0.3654], ["C", 0.0, 0.3333, 0.3654], ["H", 0.1667, 0.6667, 0.342], ["H", 0.3333, 0.0, 0.342], ["H", 0.1667, 0.1667, 0.342], ["H", 0.3333, 0.5, 0.342], ["H", 0.5, 0.8333, 0.342], ["H", 0.5, 0.3333, 0.342], ["H", 0.6667, 0.6667, 0.342], ["H", 0.8333, 0.0, 0.342], ["H", 0.6667, 0.1667, 0.342], ["H", 0.8333, 0.5, 0.342], ["H", 0.0, 0.8333, 0.342], ["H", 0.0, 0.3333, 0.342], ["Si", 0.9953, 0.4973, 0.9991], ["Si", 0.1656, 0.8329, 0.0074], ["Si", 0.999, 0.9992, 0.9981], ["Si", 0.1631, 0.3326, 0.0009], ["Si", 0.337, 0.668, 0.9995], ["Si", 0.3302, 0.168, 0.9999], ["Si", 0.4944, 0.4984, 0.9998], ["Si", 0.6659, 0.8337, 0.9995], ["Si", 0.5016, 0.0018, 0.9996], ["Si", 0.6672, 0.3362, 0.9992], ["Si", 0.8301, 0.665, 0.998], ["Si", 0.8333, 0.1674, 0.0011], ["C", 0.1658, 0.6649, 0.0125], ["C", 0.333, 0.0011, 0.0134], ["C", 0.1636, 0.1644, 0.0137], ["C", 0.331, 0.4999, 0.0142], ["C", 0.5008, 0.8355, 0.0138], ["C", 0.4991, 0.3333, 0.0133], ["C", 0.6648, 0.6659, 0.0129], ["C", 0.8336, 0.9996, 0.0132], ["C", 0.6665, 0.1693, 0.0138], ["C", 0.8323, 0.5017, 0.0132], ["C", 0.9972, 0.8315, 0.013], ["C", 0.9981, 0.3345, 0.0142], ["Si", 0.1664, 0.6654, 0.0554], ["Si", 0.3339, 0.0009, 0.0557], ["Si", 0.1659, 0.1663, 0.0549], ["Si", 0.3335, 0.5001, 0.0552], ["Si", 0.5009, 0.8338, 0.055], ["Si", 0.5001, 0.3338, 0.0548], ["Si", 0.666, 0.6662, 0.0546], ["Si", 0.8335, 0.0001, 0.0548], ["Si", 0.6669, 0.1674, 0.055], ["Si", 0.8325, 0.4999, 0.0547], ["Si", 0.9987, 0.833, 0.0555], ["Si", 0.9993, 0.3334, 0.0553], ["C", 0.1667, 0.5, 0.0687], ["C", 0.3333, 0.8333, 0.0687], ["C", 0.1667, 1.0, 0.0687], ["C", 0.3333, 0.3333, 0.0687], ["C", 0.5, 0.6667, 0.0687], ["C", 0.5, 0.1667, 0.0687], ["C", 0.6667, 0.5, 0.0687], ["C", 0.8333, 0.8333, 0.0687], ["C", 0.6667, 1.0, 0.0687], ["C", 0.8333, 0.3333, 0.0687], ["C", 0.0, 0.6667, 0.0687], ["C", 0.0, 0.1667, 0.0687], ["Si", 0.1667, 0.5, 0.1102], ["Si", 0.3333, 0.8333, 0.1102], ["Si", 0.1667, 1.0, 0.1102], ["Si", 0.3333, 0.3333, 0.1102], ["Si", 0.5, 0.6667, 0.1102], ["Si", 0.5, 0.1667, 0.1102], ["Si", 0.6667, 0.5, 0.1102], ["Si", 0.8333, 0.8333, 0.1102], ["Si", 0.6667, 1.0, 0.1102], ["Si", 0.8333, 0.3333, 0.1102], ["Si", 0.0, 0.6667, 0.1102], ["Si", 0.0, 0.1667, 0.1102], ["C", 0.1667, 0.6667, 0.124], ["C", 0.3333, 0.0, 0.124], ["C", 0.1667, 0.1667, 0.124], ["C", 0.3333, 0.5, 0.124], ["C", 0.5, 0.8333, 0.124], ["C", 0.5, 0.3333, 0.124], ["C", 0.6667, 0.6667, 0.124], ["C", 0.8333, 0.0, 0.124], ["C", 0.6667, 0.1667, 0.124], ["C", 0.8333, 0.5, 0.124], ["C", 0.0, 0.8333, 0.124], ["C", 0.0, 0.3333, 0.124], ["Si", 0.1667, 0.6667, 0.1653], ["Si", 0.3333, 0.0, 0.1653], ["Si", 0.1667, 0.1667, 0.1653], ["Si", 0.3333, 0.5, 0.1653], ["Si", 0.5, 0.8333, 0.1653], ["Si", 0.5, 0.3333, 0.1653], ["Si", 0.6667, 0.6667, 0.1653], ["Si", 0.8333, 0.0, 0.1653], ["Si", 0.6667, 0.1667, 0.1653], ["Si", 0.8333, 0.5, 0.1653], ["Si", 0.0, 0.8333, 0.1653], ["Si", 0.0, 0.3333, 0.1653], ["C", 1.0, 0.5, 0.1789], ["C", 0.1667, 0.8333, 0.1789], ["C", 0.0, 0.0, 0.1789], ["C", 0.1667, 0.3333, 0.1789], ["C", 0.3333, 0.6667, 0.1789], ["C", 0.3333, 0.1667, 0.1789], ["C", 0.5, 0.5, 0.1789], ["C", 0.6667, 0.8333, 0.1789], ["C", 0.5, 1.0, 0.1789], ["C", 0.6667, 0.3333, 0.1789], ["C", 0.8333, 0.6667, 0.1789], ["C", 0.8333, 0.1667, 0.1789], ["Si", 1.0, 0.5, 0.2203], ["Si", 0.1667, 0.8333, 0.2203], ["Si", 0.0, 0.0, 0.2203], ["Si", 0.1667, 0.3333, 0.2203], ["Si", 0.3333, 0.6667, 0.2203], ["Si", 0.3333, 0.1667, 0.2203], ["Si", 0.5, 0.5, 0.2203], ["Si", 0.6667, 0.8333, 0.2203], ["Si", 0.5, 1.0, 0.2203], ["Si", 0.6667, 0.3333, 0.2203], ["Si", 0.8333, 0.6667, 0.2203], ["Si", 0.8333, 0.1667, 0.2203], ["C", 0.1667, 0.6667, 0.2341], ["C", 0.3333, 0.0, 0.2341], ["C", 0.1667, 0.1667, 0.2341], ["C", 0.3333, 0.5, 0.2341], ["C", 0.5, 0.8333, 0.2341], ["C", 0.5, 0.3333, 0.2341], ["C", 0.6667, 0.6667, 0.2341], ["C", 0.8333, 0.0, 0.2341], ["C", 0.6667, 0.1667, 0.2341], ["C", 0.8333, 0.5, 0.2341], ["C", 0.0, 0.8333, 0.2341], ["C", 0.0, 0.3333, 0.2341], ["H", 0.1667, 0.6667, 0.2576], ["H", 0.3333, 0.0, 0.2576], ["H", 0.1667, 0.1667, 0.2576], ["H", 0.3333, 0.5, 0.2576], ["H", 0.5, 0.8333, 0.2576], ["H", 0.5, 0.3333, 0.2576], ["H", 0.6667, 0.6667, 0.2576], ["H", 0.8333, 0.0, 0.2576], ["H", 0.6667, 0.1667, 0.2576], ["H", 0.8333, 0.5, 0.2576], ["H", 0.0, 0.8333, 0.2576], ["H", 0.0, 0.3333, 0.2576], ["Mg", 0.4056, 0.3472, 0.6633], ["Zr", 0.8841, 0.0889, 0.7594], ["Zr", 0.1693, 0.2107, 0.8244], ["O", 0.9573, 0.4719, 0.8103], ["Mg", 0.3284, 0.214, 0.8798], ["O", 0.9968, 0.0119, 0.6375], ["Zr", 0.4281, 0.3878, 0.774], ["Mg", 0.1337, 0.9814, 0.7709], ["Mg", 0.6265, 0.0945, 0.7107], ["Zr", 0.3393, 0.7928, 0.8328], ["O", 0.9914, 0.9766, 0.963], ["O", 0.4067, 0.7141, 0.7438], ["O", 0.1776, 0.3486, 0.6343], ["O", 0.4332, 0.9672, 0.6941], ["O", 0.3199, 0.1718, 0.793], ["O", 0.8302, 0.7669, 0.8246], ["Zr", 0.826, 0.3456, 0.6643], ["O", 0.5209, 0.857, 0.9122], ["O", 0.2646, 0.4127, 0.8001], ["O", 0.5068, 0.0152, 0.9646], ["O", 0.4554, 0.2913, 0.9147], ["O", 0.6659, 0.8409, 0.6365], ["O", 0.3478, 0.1755, 0.6352], ["O", 0.9718, 0.097, 0.7134], ["Zr", 0.2596, 0.7812, 0.7231], ["O", 0.6042, 0.222, 0.8047], ["Mg", 0.5465, 0.8456, 0.7736], ["O", 0.7942, 0.4849, 0.7611], ["Zr", 0.4611, 0.0959, 0.767], ["O", 0.2945, 0.4026, 0.743], ["O", 0.3498, 0.3495, 0.8497], ["O", 0.6061, 0.0408, 0.7516], ["O", 0.8323, 0.0061, 0.914], ["Zr", 0.3056, 0.0183, 0.6677], ["Mg", 0.0647, 0.6649, 0.7893], ["O", 0.1602, 0.2094, 0.9002], ["Mg", 0.6638, 0.001, 0.9415], ["O", 0.6651, 0.6686, 0.9182], ["Zr", 0.4945, 0.8435, 0.6647], ["O", 0.076, 0.3086, 0.8482], ["O", 0.2197, 0.0656, 0.8484], ["Mg", 0.6441, 0.5002, 0.9405], ["O", 0.9693, 0.8379, 0.8934], ["Mg", 0.6587, 0.6537, 0.6601], ["O", 0.3425, 0.6756, 0.6346], ["O", 0.6695, 0.1724, 0.9175], ["O", 0.3015, 0.6012, 0.8527], ["Mg", 0.1843, 0.2484, 0.7108], ["O", 0.6654, 0.8367, 0.9635], ["O", 0.2943, 0.6849, 0.6875], ["Mg", 0.4363, 0.5441, 0.8318], ["Mg", 0.2092, 0.4293, 0.8807], ["Mg", 0.624, 0.0595, 0.8246], ["O", 0.2722, 0.9473, 0.7488], ["Mg", 0.5045, 0.1733, 0.9412], ["O", 0.4549, 0.9996, 0.8551], ["Zr", 0.4618, 0.573, 0.7147], ["O", 0.5936, 0.569, 0.7479], ["O", 0.0075, 0.5092, 0.6366], ["O", 0.8303, 0.1673, 0.9649], ["O", 0.697, 0.0157, 0.6825], ["O", 0.0505, 0.1046, 0.7808], ["Mg", 0.94, 0.4453, 0.7233], ["O", 0.5687, 0.4862, 0.6917], ["Mg", 0.1351, 0.4805, 0.8241], ["Zr", 0.8746, 0.0088, 0.6729], ["O", 0.4755, 0.9925, 0.6364], ["O", 0.9868, 0.3362, 0.9022], ["Zr", 0.864, 0.3211, 0.9355], ["O", 0.5545, 0.8342, 0.8186], ["Zr", 0.9735, 0.7335, 0.6679], ["O", 0.132, 0.7754, 0.8352], ["O", 0.3335, 0.1706, 0.9643], ["O", 0.8466, 0.1883, 0.6379], ["Zr", 0.9332, 0.1425, 0.8793], ["O", 0.9832, 0.4842, 0.9637], ["O", 0.4831, 0.4912, 0.9637], ["O", 0.7243, 0.2972, 0.7039], ["O", 0.7474, 0.0761, 0.859], ["O", 0.8246, 0.6663, 0.9623], ["O", 0.9714, 0.0347, 0.8438], ["Zr", 0.1841, 0.4961, 0.6625], ["O", 0.2962, 0.4263, 0.6867], ["Zr", 0.2848, 0.3057, 0.9354], ["O", 0.8973, 0.5531, 0.6894], ["Zr", 0.0146, 0.8618, 0.8507], ["O", 0.5666, 0.734, 0.6874], ["Mg", 0.6619, 0.4341, 0.7228], ["O", 0.2904, 0.1641, 0.6903], ["O", 0.1587, 0.3235, 0.9658], ["Zr", 0.8078, 0.3309, 0.7859], ["O", 0.6804, 0.3407, 0.6358], ["O", 0.5703, 0.5328, 0.8034], ["O", 0.4995, 0.2805, 0.7473], ["O", 0.8518, 0.8151, 0.6825], ["O", 0.3482, 0.6724, 0.9646], ["Mg", 0.5859, 0.0203, 0.8861], ["Mg", 0.7792, 0.9285, 0.8212], ["O", 0.1588, 0.8473, 0.6369], ["Zr", 0.4839, 0.6816, 0.9321], ["O", 0.9199, 0.2944, 0.7529], ["Mg", 0.2385, 0.5371, 0.7645], ["O", 0.9826, 0.7823, 0.776], ["O", 0.0112, 0.3798, 0.6879], ["O", 0.1491, 0.8504, 0.6939], ["O", 0.11, 0.606, 0.7439], ["O", 0.2418, 0.6558, 0.7981], ["O", 0.5032, 0.5067, 0.6348], ["O", 0.4032, 0.9553, 0.8005], ["O", 0.672, 0.3454, 0.9625], ["Mg", 0.3972, 0.1058, 0.8272], ["O", 0.7986, 0.1175, 0.798], ["Zr", 0.7664, 0.6799, 0.7809], ["Zr", 0.86, 0.8433, 0.9292], ["O", 0.3365, 0.4949, 0.914], ["O", 0.8243, 0.6641, 0.6344], ["O", 0.7489, 0.8629, 0.7716]]}, "structure_after_r2scan": {"lattice_angstrom": [[9.228, 5.328, 0.0], [-9.228, 5.328, 0.0], [0.0, 0.0, 45.707]], "sites_fractional": [["Si", 0.0028, 0.5008, 0.5996], ["Si", 0.1654, 0.8345, 0.5995], ["Si", 0.0005, 0.0023, 0.6008], ["Si", 0.1689, 0.3329, 0.5981], ["Si", 0.3362, 0.666, 0.5984], ["Si", 0.336, 0.1667, 0.599], ["Si", 0.5009, 0.4997, 0.5994], ["Si", 0.6684, 0.8333, 0.5995], ["Si", 0.4972, 0.998, 0.5999], ["Si", 0.6669, 0.3332, 0.5997], ["Si", 0.8327, 0.6648, 0.5983], ["Si", 0.8341, 0.1676, 0.6004], ["C", 0.1682, 0.6681, 0.5863], ["C", 0.3327, 0.9987, 0.5857], ["C", 0.1678, 0.1652, 0.5859], ["C", 0.335, 0.5, 0.5849], ["C", 0.5019, 0.8343, 0.5858], ["C", 0.5014, 0.3335, 0.5856], ["C", 0.6672, 0.6669, 0.5855], ["C", 0.8343, 0.0013, 0.5865], ["C", 0.6655, 0.165, 0.5866], ["C", 0.8352, 0.499, 0.5857], ["C", 0.9995, 0.8345, 0.5862], ["C", 0.0005, 0.3334, 0.5858], ["Si", 0.1666, 0.6668, 0.5446], ["Si", 0.3332, 0.9996, 0.5445], ["Si", 0.1666, 0.166, 0.5446], ["Si", 0.3339, 0.5, 0.5442], ["Si", 0.5006, 0.8337, 0.5445], ["Si", 0.5003, 0.3334, 0.5445], ["Si", 0.6665, 0.6667, 0.5444], ["Si", 0.8336, 0.0003, 0.5449], ["Si", 0.6662, 0.166, 0.545], ["Si", 0.8336, 0.4994, 0.5445], ["Si", 1.0, 0.834, 0.5447], ["Si", 0.9996, 0.3333, 0.5446], ["C", 0.1667, 0.5, 0.5308], ["C", 0.3333, 0.8333, 0.5308], ["C", 0.1667, 1.0, 0.5308], ["C", 0.3333, 0.3333, 0.5308], ["C", 0.5, 0.6667, 0.5308], ["C", 0.5, 0.1667, 0.5308], ["C", 0.6667, 0.5, 0.5308], ["C", 0.8333, 0.8333, 0.5308], ["C", 0.6667, 1.0, 0.5308], ["C", 0.8333, 0.3333, 0.5308], ["C", 0.0, 0.6667, 0.5308], ["C", 0.0, 0.1667, 0.5308], ["Si", 0.1667, 0.5, 0.4894], ["Si", 0.3333, 0.8333, 0.4894], ["Si", 0.1667, 1.0, 0.4894], ["Si", 0.3333, 0.3333, 0.4894], ["Si", 0.5, 0.6667, 0.4894], ["Si", 0.5, 0.1667, 0.4894], ["Si", 0.6667, 0.5, 0.4894], ["Si", 0.8333, 0.8333, 0.4894], ["Si", 0.6667, 1.0, 0.4894], ["Si", 0.8333, 0.3333, 0.4894], ["Si", 0.0, 0.6667, 0.4894], ["Si", 0.0, 0.1667, 0.4894], ["C", 0.1667, 0.6667, 0.4756], ["C", 0.3333, 0.0, 0.4756], ["C", 0.1667, 0.1667, 0.4756], ["C", 0.3333, 0.5, 0.4756], ["C", 0.5, 0.8333, 0.4756], ["C", 0.5, 0.3333, 0.4756], ["C", 0.6667, 0.6667, 0.4756], ["C", 0.8333, 0.0, 0.4756], ["C", 0.6667, 0.1667, 0.4756], ["C", 0.8333, 0.5, 0.4756], ["C", 0.0, 0.8333, 0.4756], ["C", 0.0, 0.3333, 0.4756], ["Si", 0.1667, 0.6667, 0.4343], ["Si", 0.3333, 0.0, 0.4343], ["Si", 0.1667, 0.1667, 0.4343], ["Si", 0.3333, 0.5, 0.4343], ["Si", 0.5, 0.8333, 0.4343], ["Si", 0.5, 0.3333, 0.4343], ["Si", 0.6667, 0.6667, 0.4343], ["Si", 0.8333, 0.0, 0.4343], ["Si", 0.6667, 0.1667, 0.4343], ["Si", 0.8333, 0.5, 0.4343], ["Si", 0.0, 0.8333, 0.4343], ["Si", 0.0, 0.3333, 0.4343], ["C", 1.0, 0.5, 0.4206], ["C", 0.1667, 0.8333, 0.4206], ["C", 0.0, 0.0, 0.4206], ["C", 0.1667, 0.3333, 0.4206], ["C", 0.3333, 0.6667, 0.4206], ["C", 0.3333, 0.1667, 0.4206], ["C", 0.5, 0.5, 0.4206], ["C", 0.6667, 0.8333, 0.4206], ["C", 0.5, 1.0, 0.4206], ["C", 0.6667, 0.3333, 0.4206], ["C", 0.8333, 0.6667, 0.4206], ["C", 0.8333, 0.1667, 0.4206], ["Si", 1.0, 0.5, 0.3792], ["Si", 0.1667, 0.8333, 0.3792], ["Si", 0.0, 0.0, 0.3792], ["Si", 0.1667, 0.3333, 0.3792], ["Si", 0.3333, 0.6667, 0.3792], ["Si", 0.3333, 0.1667, 0.3792], ["Si", 0.5, 0.5, 0.3792], ["Si", 0.6667, 0.8333, 0.3792], ["Si", 0.5, 1.0, 0.3792], ["Si", 0.6667, 0.3333, 0.3792], ["Si", 0.8333, 0.6667, 0.3792], ["Si", 0.8333, 0.1667, 0.3792], ["C", 0.1667, 0.6667, 0.3654], ["C", 0.3333, 0.0, 0.3654], ["C", 0.1667, 0.1667, 0.3654], ["C", 0.3333, 0.5, 0.3654], ["C", 0.5, 0.8333, 0.3654], ["C", 0.5, 0.3333, 0.3654], ["C", 0.6667, 0.6667, 0.3654], ["C", 0.8333, 0.0, 0.3654], ["C", 0.6667, 0.1667, 0.3654], ["C", 0.8333, 0.5, 0.3654], ["C", 0.0, 0.8333, 0.3654], ["C", 0.0, 0.3333, 0.3654], ["H", 0.1667, 0.6667, 0.342], ["H", 0.3333, 0.0, 0.342], ["H", 0.1667, 0.1667, 0.342], ["H", 0.3333, 0.5, 0.342], ["H", 0.5, 0.8333, 0.342], ["H", 0.5, 0.3333, 0.342], ["H", 0.6667, 0.6667, 0.342], ["H", 0.8333, 0.0, 0.342], ["H", 0.6667, 0.1667, 0.342], ["H", 0.8333, 0.5, 0.342], ["H", 0.0, 0.8333, 0.342], ["H", 0.0, 0.3333, 0.342], ["Si", 0.9952, 0.4967, 0.999], ["Si", 0.1652, 0.8323, 0.007], ["Si", 0.9993, 0.9988, 0.9989], ["Si", 0.1631, 0.3321, 0.0011], ["Si", 0.3362, 0.6674, 0.9996], ["Si", 0.3306, 0.1671, 0.9998], ["Si", 0.4947, 0.4982, 0.0002], ["Si", 0.6658, 0.8331, 0.9999], ["Si", 0.5012, 0.0006, 0.9996], ["Si", 0.668, 0.3354, 0.9993], ["Si", 0.8298, 0.6639, 0.9984], ["Si", 0.833, 0.1664, 0.0012], ["C", 0.1653, 0.6644, 0.0126], ["C", 0.3328, 0.0002, 0.0134], ["C", 0.1644, 0.1646, 0.0138], ["C", 0.3307, 0.4994, 0.0143], ["C", 0.5003, 0.8346, 0.0139], ["C", 0.4995, 0.3327, 0.0133], ["C", 0.6647, 0.6655, 0.0132], ["C", 0.8334, 0.9991, 0.0136], ["C", 0.6663, 0.1682, 0.0139], ["C", 0.8325, 0.501, 0.0134], ["C", 0.9972, 0.8308, 0.0134], ["C", 0.9981, 0.3337, 0.0143], ["Si", 0.1662, 0.6654, 0.0554], ["Si", 0.3338, 0.0006, 0.0556], ["Si", 0.166, 0.1663, 0.0549], ["Si", 0.3334, 0.5, 0.0551], ["Si", 0.5008, 0.8336, 0.0549], ["Si", 0.5001, 0.3336, 0.0547], ["Si", 0.6659, 0.6659, 0.0546], ["Si", 0.8335, 0.0001, 0.0548], ["Si", 0.6668, 0.1671, 0.0549], ["Si", 0.8325, 0.4997, 0.0547], ["Si", 0.9988, 0.8327, 0.0555], ["Si", 0.9992, 0.3332, 0.0551], ["C", 0.1667, 0.5, 0.0687], ["C", 0.3333, 0.8333, 0.0687], ["C", 0.1667, 1.0, 0.0687], ["C", 0.3333, 0.3333, 0.0687], ["C", 0.5, 0.6667, 0.0687], ["C", 0.5, 0.1667, 0.0687], ["C", 0.6667, 0.5, 0.0687], ["C", 0.8333, 0.8333, 0.0687], ["C", 0.6667, 1.0, 0.0687], ["C", 0.8333, 0.3333, 0.0687], ["C", 0.0, 0.6667, 0.0687], ["C", 0.0, 0.1667, 0.0687], ["Si", 0.1667, 0.5, 0.1102], ["Si", 0.3333, 0.8333, 0.1102], ["Si", 0.1667, 1.0, 0.1102], ["Si", 0.3333, 0.3333, 0.1102], ["Si", 0.5, 0.6667, 0.1102], ["Si", 0.5, 0.1667, 0.1102], ["Si", 0.6667, 0.5, 0.1102], ["Si", 0.8333, 0.8333, 0.1102], ["Si", 0.6667, 1.0, 0.1102], ["Si", 0.8333, 0.3333, 0.1102], ["Si", 0.0, 0.6667, 0.1102], ["Si", 0.0, 0.1667, 0.1102], ["C", 0.1667, 0.6667, 0.124], ["C", 0.3333, 0.0, 0.124], ["C", 0.1667, 0.1667, 0.124], ["C", 0.3333, 0.5, 0.124], ["C", 0.5, 0.8333, 0.124], ["C", 0.5, 0.3333, 0.124], ["C", 0.6667, 0.6667, 0.124], ["C", 0.8333, 0.0, 0.124], ["C", 0.6667, 0.1667, 0.124], ["C", 0.8333, 0.5, 0.124], ["C", 0.0, 0.8333, 0.124], ["C", 0.0, 0.3333, 0.124], ["Si", 0.1667, 0.6667, 0.1653], ["Si", 0.3333, 0.0, 0.1653], ["Si", 0.1667, 0.1667, 0.1653], ["Si", 0.3333, 0.5, 0.1653], ["Si", 0.5, 0.8333, 0.1653], ["Si", 0.5, 0.3333, 0.1653], ["Si", 0.6667, 0.6667, 0.1653], ["Si", 0.8333, 0.0, 0.1653], ["Si", 0.6667, 0.1667, 0.1653], ["Si", 0.8333, 0.5, 0.1653], ["Si", 0.0, 0.8333, 0.1653], ["Si", 0.0, 0.3333, 0.1653], ["C", 1.0, 0.5, 0.1789], ["C", 0.1667, 0.8333, 0.1789], ["C", 0.0, 0.0, 0.1789], ["C", 0.1667, 0.3333, 0.1789], ["C", 0.3333, 0.6667, 0.1789], ["C", 0.3333, 0.1667, 0.1789], ["C", 0.5, 0.5, 0.1789], ["C", 0.6667, 0.8333, 0.1789], ["C", 0.5, 1.0, 0.1789], ["C", 0.6667, 0.3333, 0.1789], ["C", 0.8333, 0.6667, 0.1789], ["C", 0.8333, 0.1667, 0.1789], ["Si", 1.0, 0.5, 0.2203], ["Si", 0.1667, 0.8333, 0.2203], ["Si", 0.0, 0.0, 0.2203], ["Si", 0.1667, 0.3333, 0.2203], ["Si", 0.3333, 0.6667, 0.2203], ["Si", 0.3333, 0.1667, 0.2203], ["Si", 0.5, 0.5, 0.2203], ["Si", 0.6667, 0.8333, 0.2203], ["Si", 0.5, 1.0, 0.2203], ["Si", 0.6667, 0.3333, 0.2203], ["Si", 0.8333, 0.6667, 0.2203], ["Si", 0.8333, 0.1667, 0.2203], ["C", 0.1667, 0.6667, 0.2341], ["C", 0.3333, 0.0, 0.2341], ["C", 0.1667, 0.1667, 0.2341], ["C", 0.3333, 0.5, 0.2341], ["C", 0.5, 0.8333, 0.2341], ["C", 0.5, 0.3333, 0.2341], ["C", 0.6667, 0.6667, 0.2341], ["C", 0.8333, 0.0, 0.2341], ["C", 0.6667, 0.1667, 0.2341], ["C", 0.8333, 0.5, 0.2341], ["C", 0.0, 0.8333, 0.2341], ["C", 0.0, 0.3333, 0.2341], ["H", 0.1667, 0.6667, 0.2576], ["H", 0.3333, 0.0, 0.2576], ["H", 0.1667, 0.1667, 0.2576], ["H", 0.3333, 0.5, 0.2576], ["H", 0.5, 0.8333, 0.2576], ["H", 0.5, 0.3333, 0.2576], ["H", 0.6667, 0.6667, 0.2576], ["H", 0.8333, 0.0, 0.2576], ["H", 0.6667, 0.1667, 0.2576], ["H", 0.8333, 0.5, 0.2576], ["H", 0.0, 0.8333, 0.2576], ["H", 0.0, 0.3333, 0.2576], ["Mg", 0.4269, 0.3372, 0.6626], ["Zr", 0.9328, 0.0656, 0.7576], ["Zr", 0.2017, 0.2216, 0.8272], ["O", 0.9356, 0.412, 0.8057], ["Mg", 0.3542, 0.2385, 0.8819], ["O", 0.9985, 0.009, 0.6368], ["Zr", 0.4448, 0.3932, 0.7757], ["Mg", 0.1323, 0.9073, 0.7789], ["Mg", 0.6291, 0.0727, 0.711], ["Zr", 0.3156, 0.7816, 0.8286], ["O", 0.994, 0.9776, 0.9639], ["O", 0.4178, 0.7037, 0.7429], ["O", 0.1757, 0.3383, 0.6334], ["O", 0.4409, 0.9439, 0.6932], ["O", 0.3705, 0.2158, 0.8012], ["O", 0.8655, 0.795, 0.8244], ["Zr", 0.8243, 0.3316, 0.6624], ["O", 0.5244, 0.8545, 0.9126], ["O", 0.275, 0.416, 0.8], ["O", 0.5068, 0.0137, 0.9645], ["O", 0.4732, 0.3088, 0.9168], ["O", 0.6653, 0.8283, 0.6356], ["O", 0.3472, 0.1641, 0.6347], ["O", 0.0094, 0.0796, 0.7142], ["Zr", 0.2673, 0.7649, 0.7216], ["O", 0.5985, 0.1657, 0.8043], ["Mg", 0.5702, 0.8481, 0.7682], ["O", 0.8139, 0.421, 0.7536], ["Zr", 0.4436, 0.0835, 0.7687], ["O", 0.3096, 0.3948, 0.7433], ["O", 0.3613, 0.3759, 0.8536], ["O", 0.5934, 0.0373, 0.7528], ["O", 0.836, 0.0093, 0.9155], ["Zr", 0.3176, 0.004, 0.6661], ["Mg", 0.0073, 0.5731, 0.7754], ["O", 0.1689, 0.2073, 0.9017], ["Mg", 0.6642, 0.0008, 0.9416], ["O", 0.6645, 0.6686, 0.9188], ["Zr", 0.5011, 0.8259, 0.6639], ["O", 0.0843, 0.3091, 0.8492], ["O", 0.2559, 0.0797, 0.8538], ["Mg", 0.6403, 0.495, 0.9399], ["O", 0.9747, 0.8398, 0.8973], ["Mg", 0.6681, 0.6466, 0.6592], ["O", 0.3423, 0.6645, 0.6343], ["O", 0.6704, 0.1691, 0.9163], ["O", 0.2971, 0.6041, 0.8501], ["Mg", 0.2192, 0.2338, 0.7117], ["O", 0.6662, 0.8364, 0.9639], ["O", 0.3028, 0.6668, 0.687], ["Mg", 0.4396, 0.5641, 0.8296], ["Mg", 0.234, 0.4421, 0.8779], ["Mg", 0.6313, 0.0185, 0.8245], ["O", 0.2707, 0.9269, 0.7469], ["Mg", 0.5085, 0.1728, 0.9412], ["O", 0.4697, 0.9758, 0.852], ["Zr", 0.4764, 0.5568, 0.7144], ["O", 0.6145, 0.558, 0.7491], ["O", 0.0098, 0.5037, 0.6364], ["O", 0.8291, 0.166, 0.9652], ["O", 0.7122, 0.9941, 0.685], ["O", 0.0783, 0.0666, 0.7848], ["Mg", 0.9407, 0.4046, 0.7213], ["O", 0.5833, 0.4741, 0.6919], ["Mg", 0.1205, 0.4684, 0.8233], ["Zr", 0.8933, 0.0007, 0.6744], ["O", 0.4785, 0.982, 0.6363], ["O", 0.9855, 0.3319, 0.9033], ["Zr", 0.8632, 0.3198, 0.9359], ["O", 0.5212, 0.8114, 0.8103], ["Zr", 0.9802, 0.7135, 0.6672], ["O", 0.129, 0.7556, 0.8472], ["O", 0.3343, 0.1689, 0.9642], ["O", 0.837, 0.1774, 0.6364], ["Zr", 0.9549, 0.1476, 0.8822], ["O", 0.9839, 0.4842, 0.9636], ["O", 0.4832, 0.4919, 0.9641], ["O", 0.7177, 0.2696, 0.7004], ["O", 0.7643, 0.0463, 0.8578], ["O", 0.8235, 0.6645, 0.9628], ["O", 0.016, 0.0526, 0.8484], ["Zr", 0.188, 0.4773, 0.6632], ["O", 0.3078, 0.4096, 0.6864], ["Zr", 0.2886, 0.3092, 0.937], ["O", 0.9021, 0.5326, 0.6886], ["Zr", 0.0414, 0.8706, 0.8565], ["O", 0.5705, 0.7151, 0.6867], ["Mg", 0.6712, 0.4095, 0.7225], ["O", 0.3247, 0.1563, 0.6903], ["O", 0.1582, 0.3242, 0.9658], ["Zr", 0.7954, 0.262, 0.7813], ["O", 0.6759, 0.3349, 0.6355], ["O", 0.5826, 0.5453, 0.8056], ["O", 0.4961, 0.2679, 0.7486], ["O", 0.8634, 0.8041, 0.6818], ["O", 0.3458, 0.6717, 0.9647], ["Mg", 0.5996, 0.0088, 0.8845], ["Mg", 0.8428, 0.9659, 0.8258], ["O", 0.1595, 0.8401, 0.6359], ["Zr", 0.4843, 0.6806, 0.933], ["O", 0.9318, 0.2478, 0.7497], ["Mg", 0.2517, 0.5333, 0.7643], ["O", 0.9592, 0.7235, 0.7736], ["O", 0.0074, 0.3466, 0.6852], ["O", 0.1593, 0.8337, 0.692], ["O", 0.1168, 0.5744, 0.7389], ["O", 0.2023, 0.6371, 0.7955], ["O", 0.5068, 0.5002, 0.6347], ["O", 0.3068, 0.944, 0.8022], ["O", 0.6741, 0.3431, 0.9627], ["Mg", 0.4184, 0.1027, 0.8304], ["O", 0.8102, 0.0785, 0.796], ["Zr", 0.7676, 0.6921, 0.7836], ["Zr", 0.8576, 0.8425, 0.9314], ["O", 0.3385, 0.4952, 0.9142], ["O", 0.8302, 0.6581, 0.634], ["O", 0.7622, 0.8562, 0.7631]]}, "definitions": "The barrier for holes is the channel's valence edge less the insulator's, and that for electrons is the insulator's conduction edge less the channel's. By our own rule, the glass's valence edge passes over one filled level for every 20 anions, which in oxides usually puts it 0.2 to 0.7 eV under the highest, and with nitrogen can put it further. Its conduction edge passes over up to as many empty levels that are spread over fewer than ten atoms.", "notes_on_the_results": {"known_limit": "Against 12 measured cases on GaN and SiC, ten of this method's conduction edges were within about 0.8 eV, as often high as low. MgO's was about 3 eV too low, and that of an oxide of Al and Ti 1.5 eV too high. So a change in the barrier for electrons between insulators was no better than predicting none. "}, "run_times": ["r²SCAN and HSE06 on the channel's crystal (8 atoms): 8 s on 16 vCPUs (Intel Xeon).", "melt, quench and vibrations of the glass with PET-MAD, 6 runs (110 atoms): 1,913 to 2,056 s each on 4 vCPUs (AMD EPYC).", "r²SCAN relaxation of the glass in the DFT code, 6 runs (110 atoms): 125 to 583 s each on 16 vCPUs (AMD EPYC).", "levels of the glass in the DFT code, once with HSE06 and twice with dielectric-dependent PBE0, 6 runs (110 atoms): 225 to 669 s each on 16 vCPUs (AMD EPYC).", "melt and quench of the insulator on the channel with PET-MAD, 10 runs (285 atoms): 1,089 to 1,690 s each on 16 vCPUs (AMD EPYC, Intel Xeon).", "r²SCAN relaxation of the stack in the DFT code, 10 runs (381 atoms): 170 to 395 s each on 16 vCPUs (AMD EPYC, Intel Xeon)."]}